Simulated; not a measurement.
{"material": "amorphous SiO₂/largely crystalline HfO₂ with an oxide layer of C, at 10.9×10¹⁴ cations/cm²", "family": "thinner and thicker dipole layers between amorphous silica and largely crystalline hafnia", "design": {"dopant": "C", "codopant": null, "share": 50, "cations": 12}, "added_cations_1e14_per_cm2": {"C": 10.88}, "method": "Learned potentials made this structure. NEP89 quenched the two films, and PET-MAD relaxed them, and then, with every mass set to 25 u, melted the middle of the stack at 5000 K, held it at 3200 K for 4.5 ps, cooled it to 1400 K in 9 ps and then to 100 K, and relaxed it. r²SCAN at 500 eV (PAW, Γ point, dipole correction) then relaxed it for up to 12 steps, towards 0.12 eV/Å. Atoms tagged 0 stayed where the potentials put them, and those tagged 2 moved as one body. The undoped stacks' and crystalline oxides' values were calculated beforehand in the DFT code, with the same PAW files. A threshold shift is the vacuum step of a blank, which is the same stack with a layer of HfO₂, less this stack's. In trials with C alone, at eight cations a cell, no chain of bonds joined the silica to the hafnia in 12 of 16 cells. The shift of such a cell is that of two separate faces with the oxide between them, and not of a bonded gate stack. About half of the carbon was free CO₂. The blank's layer has as many cations as this one. What HSE06 adds to the blank is taken from a blank with eight. No cell was tested for whether bonds still join the silica to the hafnia.", "check_against_measurements": "At this dose the method failed its check. With La, Al and Y, mean shifts from the blank were 0.37 V off, where predicting no shift gives 0.29, though the three came out in the measured order. From the stack with no layer, which wasn't the check's zero, they were 0.20 V off. The measured values were interpolated or scaled from other doses, and the other elements and quantities are unchecked at this one. No measured shift was compared for C.", "limits": "There is no silicon channel, gate metal or fixed charge, and the layer was put at the interface by hand. The potentials have no explicit long-range electrostatics. PET-MAD's energies favour large dipoles more than r²SCAN's do, so it probably exaggerates differences between layers. The slab's free faces can set its gap. The melt's height is fixed by an assumed volume for each oxide, which the added thickness mostly repeats.", "note": "This is one small glass. Its step scatters from glass to glass by 0.6 to 1.2 V, depending on the layer, so only the mean of many is a prediction. A state's shares are as the DFT code divides it among the atoms, and another division would give other shares.", "zero_of_the_shifts": "The blank only adds HfO₂ to HfO₂, which should shift nothing, yet its vacuum step lies 0.41 ± 0.05 V from that of the stack with no layer, for an unknown cause. So the zero of these shifts is unsure by about that much, and those from the blank were mostly more negative than the measured ones.", "left_out_of_the_mean_because": "the gap was under 0.2 eV", "r2SCAN": {"vacuum_step_hafnia_less_silica_eV": 0.481, "slab_gap_eV": 0.192, "highest_filled_state_shares": {"O": 0.34, "Si": 0.0, "Hf": 0.64, "C": 0.02}, "lowest_empty_state_shares": {"O": 0.87, "Si": 0.12, "Hf": 0.0, "C": 0.01}, "threshold_shift_V": -2.309, "largest_force_left_eV_per_angstrom": 1.311, "dopants": {"C": {"effective_coordination_number": 2.06, "oxygen_bond_angstrom": 1.172, "share_of_its_oxygens_on_Si": 0.0, "share_of_its_oxygens_on_Hf": 0.12}}, "Si_O_Si_bridges": 47, "oxygens_on_one_Si": 2, "O_O_bonds": 1}, "structure_from_the_learned_potentials": {"cell_angstrom": [10.5, 10.5, 32.0], "elements": "O Si O O O O Si O O O Si O O O Si O O Si O Si O Si O O O Si O Si Si O Si Si O O O O Si O O O O O Si O O O O O Si Si Si Si O O O O O O O O Si O O Si Si Si O O Si O Si O O Hf O Hf Hf Hf Hf O Hf O Hf Hf O O Hf O Hf O Hf O Hf O O Hf O O O Hf O Hf O O O O O O O O O O Hf O O O O O O O O O O O Hf Hf Hf O Hf O O Hf O O O O Hf O Hf O Hf O O O O O O C O O O O O C C O O C O O C C O C O O O C O C C C O O C O O O O O", "tags": "010100001001101001000101011101000010001111011110110101011011111010010011112211221221121212112222111112212221122121222111122212211112121112222121111111111111111111111111111111111111", "positions_angstrom": [[2.121, 7.28, 5.097], [6.593, 9.444, 9.519], [10.264, 1.556, 7.832], [5.211, 3.146, 13.241], [2.691, 8.242, 7.587], [8.355, 8.876, 6.652], [4.831, 10.38, 5.981], [0.05, 10.174, 5.872], [4.201, 0.434, 12.369], [6.27, 8.581, 8.22], [0.687, 0.964, 6.609], [2.552, 9.322, 11.142], [1.617, 2.541, 9.619], [10.127, 7.461, 5.468], [1.376, 8.219, 11.175], [0.096, 8.623, 7.884], [5.405, 4.219, 6.247], [5.45, 5.793, 10.03], [1.073, 3.748, 7.437], [0.381, 2.865, 8.592], [3.674, 9.359, 5.403], [9.632, 3.702, 11.168], [3.021, 3.514, 5.574], [8.001, 8.898, 10.115], [0.8, 4.905, 5.114], [5.34, 4.624, 12.562], [6.706, 5.464, 12.901], [4.715, 1.98, 12.179], [0.868, 6.426, 5.681], [5.382, 4.416, 10.926], [1.425, 3.586, 5.862], [3.498, 0.993, 8.204], [4.831, 1.484, 5.507], [4.603, 10.494, 7.574], [6.158, 1.656, 11.467], [6.742, 6.724, 6.49], [9.913, 8.779, 6.422], [4.023, 2.496, 7.806], [3.564, 0.696, 9.774], [2.418, 4.879, 10.732], [8.245, 10.427, 12.13], [9.006, 5.15, 11.579], [6.857, 8.356, 6.734], [4.216, 6.718, 10.584], [1.97, 7.068, 12.17], [9.775, 3.608, 9.537], [6.907, 6.402, 10.434], [1.055, 6.288, 7.3], [3.11, 6.053, 11.604], [7.745, 6.156, 11.817], [1.317, 7.613, 8.19], [8.765, 8.967, 11.54], [0.813, 2.128, 5.459], [10.408, 8.86, 11.498], [2.126, 0.716, 7.351], [9.604, 2.06, 14.872], [3.309, 2.642, 11.65], [6.137, 9.443, 5.738], [8.645, 2.549, 11.76], [1.329, 7.416, 9.767], [3.925, 10.139, 10.951], [0.606, 3.422, 11.827], [3.983, 5.479, 12.866], [5.452, 5.758, 6.861], [7.723, 1.294, 11.33], [3.242, 7.932, 6.069], [4.287, 6.706, 6.254], [5.308, 9.369, 10.534], [4.372, 2.923, 6.263], [5.309, 5.519, 8.467], [2.02, 3.334, 10.982], [8.266, 7.617, 12.346], [5.511, 2.412, 20.849], [8.132, 5.567, 21.324], [2.626, 3.36, 24.882], [4.376, 4.774, 25.367], [4.076, 5.713, 21.33], [9.736, 3.11, 22.823], [4.376, 10.022, 25.381], [6.13, 5.886, 25.087], [6.183, 8.618, 22.757], [9.625, 3.356, 24.886], [0.876, 4.772, 25.367], [2.697, 8.352, 22.731], [1.225, 5.902, 17.751], [2.626, 0.634, 25.085], [9.495, 8.254, 22.878], [4.375, 8.648, 26.853], [1.112, 0.582, 21.524], [7.872, 3.399, 26.84], [4.421, 0.579, 21.633], [8.716, 0.862, 17.657], [9.627, 2.106, 26.469], [2.625, 8.608, 24.897], [4.373, 3.402, 26.838], [0.877, 10.02, 25.381], [1.863, 8.575, 18.394], [0.874, 4.469, 23.293], [0.952, 1.938, 23.02], [0.872, 5.826, 21.728], [4.57, 5.277, 19.47], [7.878, 4.772, 25.371], [0.876, 6.206, 26.898], [7.997, 9.647, 23.214], [4.377, 0.963, 26.898], [6.123, 3.362, 24.883], [6.124, 8.61, 24.898], [2.459, 4.481, 21.312], [7.96, 4.386, 23.14], [0.877, 0.962, 26.899], [0.879, 3.401, 26.838], [2.444, 7.018, 21.141], [2.626, 7.353, 26.477], [4.31, 4.508, 23.154], [7.882, 6.206, 26.901], [9.626, 0.629, 25.09], [6.128, 0.634, 25.087], [0.888, 7.223, 23.166], [9.842, 4.402, 21.304], [7.875, 1.998, 22.281], [0.652, 9.725, 22.946], [9.628, 5.884, 25.083], [9.624, 8.606, 24.896], [4.376, 6.207, 26.897], [6.029, 3.277, 22.734], [7.875, 10.02, 25.383], [6.127, 2.11, 26.468], [8.134, 3.849, 15.02], [2.681, 3.111, 22.801], [6.09, 4.896, 21.449], [2.709, 1.763, 21.204], [2.627, 2.111, 26.467], [4.462, 1.96, 23.127], [2.625, 5.886, 25.082], [4.343, 9.781, 23.293], [2.732, 9.8, 21.303], [5.955, 3.908, 19.503], [7.877, 0.961, 26.903], [9.628, 7.352, 26.477], [0.876, 8.648, 26.853], [6.128, 7.355, 26.478], [4.539, 7.32, 22.543], [7.872, 8.646, 26.854], [7.672, 7.183, 22.621], [4.483, 4.745, 15.626], [0.924, 7.793, 15.168], [8.022, 1.098, 9.714], [7.772, 1.432, 17.974], [10.195, 9.208, 16.536], [4.13, 2.718, 18.133], [9.723, 1.516, 21.253], [1.826, 4.172, 16.326], [9.729, 6.988, 21.184], [0.302, 8.497, 15.841], [8.384, 1.321, 21.247], [6.792, 2.025, 18.212], [7.819, 8.776, 18.352], [3.986, 1.574, 17.955], [1.095, 1.5, 18.88], [0.344, 9.546, 19.853], [5.308, 4.64, 16.411], [1.531, 5.053, 17.021], [6.327, 6.861, 15.502], [6.475, 0.138, 15.344], [7.022, 7.296, 19.944], [7.742, 4.63, 19.59], [6.377, 9.636, 15.915], [0.418, 2.377, 18.513], [6.572, 1.173, 14.827], [7.484, 6.839, 15.549], [1.107, 9.052, 19.105], [8.872, 2.956, 14.926], [8.639, 6.809, 15.63], [7.82, 0.689, 20.408], [7.415, 8.051, 19.145], [10.251, 3.247, 18.162], [5.778, 9.716, 21.18], [3.856, 0.439, 17.811], [6.853, 0.522, 9.041], [6.133, 4.499, 17.234]]}, "structure_after_r2SCAN": {"cell_angstrom": [10.5, 10.5, 32.0], "elements": "O Si O O O O Si O O O Si O O O Si O O Si O Si O Si O O O Si O Si Si O Si Si O O O O Si O O O O O Si O O O O O Si Si Si Si O O O O O O O O Si O O Si Si Si O O Si O Si O O Hf O Hf Hf Hf Hf O Hf O Hf Hf O O Hf O Hf O Hf O Hf O O Hf O O O Hf O Hf O O O O O O O O O O Hf O O O O O O O O O O O Hf Hf Hf O Hf O O Hf O O O O Hf O Hf O Hf O O O O O O C O O O O O C C O O C O O C C O C O O O C O C C C O O C O O O O O", "tags": "010100001001101001000101011101000010001111011110110101011011111010010011112211221221121212112222111112212221122121222111122212211112121112222121111111111111111111111111111111111111", "positions_angstrom": [[2.121, 7.28, 5.097], [6.584, 9.419, 9.536], [10.264, 1.556, 7.832], [5.185, 3.109, 13.271], [2.691, 8.242, 7.587], [8.355, 8.876, 6.652], [4.831, 10.38, 5.981], [0.05, 10.174, 5.872], [4.18, 0.41, 12.366], [6.27, 8.581, 8.22], [0.687, 0.964, 6.609], [2.544, 9.296, 11.132], [1.617, 2.539, 9.618], [10.127, 7.461, 5.468], [1.376, 8.185, 11.179], [0.096, 8.623, 7.884], [5.405, 4.219, 6.247], [5.446, 5.756, 10.044], [1.073, 3.748, 7.437], [0.381, 2.865, 8.592], [3.674, 9.359, 5.403], [9.636, 3.691, 11.176], [3.021, 3.514, 5.574], [7.996, 8.88, 10.126], [0.8, 4.905, 5.114], [5.34, 4.59, 12.601], [6.714, 5.415, 12.929], [4.703, 1.951, 12.201], [0.868, 6.426, 5.681], [5.374, 4.385, 10.953], [1.425, 3.586, 5.862], [3.498, 0.993, 8.204], [4.831, 1.484, 5.507], [4.603, 10.494, 7.574], [6.169, 1.616, 11.53], [6.742, 6.724, 6.49], [9.913, 8.779, 6.422], [4.023, 2.496, 7.806], [3.562, 0.684, 9.772], [2.42, 4.858, 10.758], [8.272, 10.406, 12.119], [9.006, 5.134, 11.58], [6.857, 8.356, 6.734], [4.216, 6.683, 10.602], [1.973, 7.045, 12.177], [9.78, 3.605, 9.542], [6.9, 6.361, 10.456], [1.055, 6.288, 7.3], [3.117, 6.026, 11.636], [7.735, 6.121, 11.845], [1.317, 7.613, 8.19], [8.764, 8.927, 11.551], [0.813, 2.128, 5.459], [10.403, 8.811, 11.5], [2.126, 0.716, 7.351], [10.642, 2.139, 14.864], [3.303, 2.612, 11.654], [6.137, 9.443, 5.738], [8.667, 2.526, 11.761], [1.327, 7.398, 9.763], [3.912, 10.12, 10.95], [0.606, 3.404, 11.833], [3.988, 5.452, 12.894], [5.452, 5.758, 6.861], [7.733, 1.283, 11.35], [3.242, 7.932, 6.069], [4.287, 6.706, 6.254], [5.294, 9.341, 10.54], [4.372, 2.923, 6.263], [5.309, 5.519, 8.467], [2.017, 3.315, 10.993], [8.25, 7.588, 12.353], [5.698, 2.102, 21.383], [8.439, 5.167, 21.919], [2.926, 2.885, 25.481], [4.676, 4.3, 25.967], [4.364, 5.311, 21.999], [9.998, 2.672, 23.401], [4.676, 9.547, 25.981], [6.43, 5.412, 25.687], [6.483, 8.281, 23.304], [9.925, 2.882, 25.485], [1.176, 4.297, 25.967], [2.951, 7.929, 23.354], [0.887, 6.422, 17.49], [2.926, 0.16, 25.685], [9.851, 7.956, 23.289], [4.675, 8.173, 27.452], [1.209, -0.056, 22.262], [8.172, 2.924, 27.44], [4.586, 0.145, 22.204], [9.065, 1.095, 17.854], [9.927, 1.631, 27.069], [2.925, 8.133, 25.497], [4.672, 2.928, 27.438], [1.177, 9.545, 25.981], [2.502, 8.468, 18.806], [1.155, 4.012, 23.884], [1.151, 1.48, 23.629], [1.158, 5.395, 22.338], [4.862, 5.003, 20.101], [8.178, 4.297, 25.97], [1.175, 5.731, 27.498], [8.242, 9.217, 23.865], [4.676, 0.488, 27.497], [6.423, 2.887, 25.483], [6.423, 8.135, 25.497], [2.76, 4.045, 21.91], [8.234, 3.977, 23.752], [1.176, 0.487, 27.499], [1.179, 2.926, 27.438], [2.753, 6.563, 21.766], [2.926, 6.878, 27.076], [4.596, 4.06, 23.758], [8.181, 5.731, 27.501], [9.926, 0.154, 25.69], [6.428, 0.16, 25.687], [1.178, 6.809, 23.724], [10.128, 3.951, 21.881], [8.107, 1.627, 22.763], [1.213, 9.293, 23.867], [9.927, 5.41, 25.683], [9.924, 8.131, 25.496], [4.676, 5.732, 27.496], [6.283, 2.835, 23.306], [8.174, 9.545, 25.983], [6.426, 1.635, 27.068], [9.24, 3.99, 14.991], [2.896, 2.625, 23.354], [6.394, 4.475, 22.048], [2.874, 1.286, 21.79], [2.927, 1.636, 27.066], [4.724, 1.52, 23.683], [2.925, 5.412, 25.682], [4.598, 9.374, 23.869], [2.94, 9.312, 21.886], [6.224, 3.637, 20.121], [8.176, 0.486, 27.502], [9.928, 6.878, 27.076], [1.176, 8.173, 27.452], [6.428, 6.88, 27.078], [4.836, 6.921, 23.166], [8.171, 8.172, 27.454], [7.835, 6.9, 22.802], [4.661, 5.19, 16.196], [2.006, 8.346, 15.296], [7.979, 1.124, 9.719], [8.066, 1.512, 18.243], [11.148, 9.651, 16.653], [4.374, 2.603, 18.781], [9.985, 1.171, 21.774], [1.461, 4.858, 15.867], [10.049, 6.508, 21.755], [1.323, 8.994, 15.974], [8.663, 1.094, 21.652], [7.021, 1.961, 18.523], [7.674, 8.963, 18.396], [4.202, 1.451, 18.905], [1.529, 2.139, 19.006], [1.097, 9.927, 19.928], [5.475, 4.854, 16.945], [1.167, 5.644, 16.674], [7.257, 6.722, 15.845], [7.648, 0.263, 14.911], [7.117, 7.295, 19.918], [7.992, 4.42, 20.119], [7.678, 9.652, 15.226], [0.72, 2.915, 18.711], [7.596, 1.385, 14.61], [8.391, 6.929, 15.64], [1.825, 9.192, 19.38], [9.948, 3.068, 14.927], [9.527, 7.129, 15.428], [8.085, 0.725, 20.663], [7.393, 8.148, 19.179], [10.426, 3.697, 18.391], [6.073, 9.436, 21.75], [4.053, 0.304, 18.984], [6.82, 0.503, 9.083], [6.305, 4.494, 17.691]]}, "run_times": ["melt and quench of 2 cells with the learned potential PET-MAD, 64 runs (180 atoms): 2,877 to 6,051 s each on 4 vCPUs (AMD EPYC, Intel Xeon).", "r²SCAN relaxation, 117 runs (180 atoms): 285 to 1,718 s each on 16 vCPUs (AMD EPYC, Intel Xeon).", "HSE06 single point, 3 runs (180 atoms): 545 to 676 s each on 16 vCPUs (AMD EPYC).", "r²SCAN relaxation, 4 runs (180 atoms): 902 to 1,943 s each on 16 vCPUs (AMD EPYC, Intel Xeon)."]}